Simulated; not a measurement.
{"material": "amorphous Sb₄₆Te₃₉Se₁₅", "family": "selector and phase-change alloys", "design": {"base": "Sb", "second": "Te", "second_percent": 39, "third": "Se", "third_percent": 15, "fourth": null, "fourth_percent": 0}, "nominal_atomic_percent": {"Sb": 46.0, "Se": 15.0, "Te": 39.0}, "method": "A learned potential (a NEP) cooled 6 melts of about 100 atoms (starting temperature 1200 K) at 0.7 to 2.1 K/ps, under 0.3 GPa, and another, PET-MAD, annealed them. r²SCAN+rVV10 then relaxed each glass's atoms and volume at 0 K. The melts were cooled under a load, which was chosen to bring six trial glasses near their measured densities. So fast a quench leaves more disorder than a real glass has, and the composition may really crystallise or unmix. VASP then calculated the cells in r²SCAN+rVV10 at one k-point, without spin. A cell counts as relaxed if no force is over 0.15 eV/Å. A learned potential proposes how the ions follow a strain or a field, and directions in which it slides are pinned. That can leave one cell's modulus a fifth too high. The moduli are Voigt's averages, an upper bound. Neighbours are counted within 0.4 Å of the sum of their covalent radii but not across four-membered rings, and their means are over the atoms. The mean bond length averages each kind of bond's median. The formation energy is from the elements' crystals and molecules, whose runs had their own cutoff and k-meshes, with no correction. The electrons' responses are plain r²SCAN's. The spectrum is of independent electrons on a finer mesh, with the empty bands raised by HSE06's shift. Tauc's line is fitted where α is 100,000 to 400,000 per cm. The index is at 1550 nm, from that spectrum alone. The index leaves out the defects' absorption, below the Tauc gap or under 0.25 eV in r²SCAN. A nearly gapless cell's index can be a fifth from the others'.", "check_against_measurements": {"summary": "Against measurements on chalcogenide films and glasses, this method's mean error, and its root-mean-square error in a change, were: density 3% low and 4% (32 cases, and 1 with no value); Young's modulus 14% low and 20% (32 cases); index 7% high and 11% (18 cases); dielectric constant κ 4% high and 24% (8 cases, and 2 with no value); Tauc gap 22% low and 29% (27 cases). Over amorphous materials of all sorts, they were 1% high and 2% for 50 bond lengths, and 1% high and 13% for 53 coordination numbers. Between like materials the Tauc gap did no better than predicting no change. There were too few cases to judge dielectric constant κ. No formation energy or thermal conductivity was compared.", "properties": {"density": {"bar": "met", "least_change_taken_as_resolved": "10%"}, "Young's modulus": {"bar": "missed, with an error in a change of 20%, against a bar of 13% and 44% for predicting no change", "least_change_taken_as_resolved": "22%"}, "refractive index": {"bar": "missed, with an error in a change of 11%, against a bar of 3.5% and 22% for predicting no change", "least_change_taken_as_resolved": "13%"}, "mean bond length": {"bar": "missed, with an error in a change of 2.7% among films, against a bar of 2% and 22% for predicting no change", "least_change_taken_as_resolved": "4%"}, "mean coordination number": {"bar": "missed, with an error in a change of 13% (15% among films), against a bar of 10% and 69% for predicting no change", "least_change_taken_as_resolved": "17%"}}, "failed": {"Tauc gap, between like materials": "an error in a change of 29%, against a bar of 9% and 24% for predicting no change"}}, "remarks": ["Tauc's line is fitted to the cells' mean r²SCAN spectrum of independent electrons, raised by that much, where α is 100,000 to 400,000 cm⁻¹."], "caution": "Some of these results are doubtful; see the notes after them.", "density_g_per_cm3": {"mean": 5.735, "standard_error": 0.016, "cells": 5}, "youngs_modulus_gpa": {"mean": 19.511, "standard_error": 0.997, "cells": 5}, "refractive_index": {"mean": 4.848, "standard_error": 0.132, "cells": 4}, "static_dielectric_constant": {"mean": 39.259, "standard_error": 4.571, "cells": 2}, "tauc_gap_ev": {"mean": 0.675, "standard_error": 0.048, "cells": 4}, "mean_coordination": {"mean": 2.696, "standard_error": 0.021, "cells": 5}, "mean_bond_length_angstrom": {"mean": 2.846, "standard_error": 0.004, "cells": 5}, "formation_energy_ev_per_atom": {"mean": -0.03, "standard_error": 0.003, "cells": 5}, "reuss_lower_bound_on_youngs_modulus_gpa": 16.267, "neighbours": {"Sb": {"Sb": {"number": 0.704, "median_distance_angstrom": 2.926}, "Se": {"number": 0.696, "median_distance_angstrom": 2.652}, "Te": {"number": 1.87, "median_distance_angstrom": 2.902}}, "Se": {"Sb": {"number": 2.133, "median_distance_angstrom": 2.652}}, "Te": {"Sb": {"number": 2.205, "median_distance_angstrom": 2.902}, "Te": {"number": 0.031, "median_distance_angstrom": 2.839}}}, "spectrum": {"note": "Near and below the gap it includes the defect states that so fast a quench leaves.", "photon_energy_ev": [0.2, 0.7, 1.2, 1.7, 2.2, 2.7, 3.2, 3.7], "epsilon_2": [0.0, 3.263, 9.087, 16.058, 20.647, 21.635, 18.894, 15.277]}, "notes_on_the_results": {"remarks": ["4 of the 6 melts showed Bragg peaks at first, and ended amorphous only when cooled again, faster.", "1 of the 6 melts ended with crystallites or stacked layers, and is left out.", "Cell 2 gave no response to a field. The electrons didn't reach self-consistency.", "Cell 3 gave no response to a field. Its gap in r²SCAN is under 0.25 eV, which is too narrow for a finite field.", "HSE06's highest filled and lowest empty levels at Γ, which may be a defect's, lie 0.80, 0.83, 0.57, 0.82 eV apart in the cells. It puts the six levels on each side of the gap 0.26 eV further apart, on average, than r²SCAN does.", "The cells' own indices are 4.654, 5.205, 4.664, 4.906, and those cells' mean density is 5.723 g/cm³.", "These cells' mean spectrum absorbs at the index's wavelength (α is about 50,000 cm⁻¹), so that figure is the real part."]}, "run_times": ["melt and quench on a learned NEP in LAMMPS, and an anneal on PET-MAD-S 1.6, 6 runs (100 atoms): 924 to 1,242 s each on 4 vCPUs (AMD EPYC).", "r²SCAN+rVV10 relaxation in VASP, 5 runs (100 atoms): 1,068 to 1,898 s each on 16 vCPUs (AMD EPYC, Intel Xeon).", "r²SCAN response to a field in VASP, 2 runs (100 atoms): 3,010 to 3,272 s each on 16 vCPUs (AMD EPYC).", "r²SCAN+rVV10 force constants in VASP, 2 runs (100 atoms): 546 to 1,030 s each on 16 vCPUs (AMD EPYC).", "r²SCAN+rVV10 elastic constants in VASP, 5 runs (100 atoms): 958 to 1,652 s each on 16 vCPUs (AMD EPYC).", "HSE06 levels in VASP, 4 runs (100 atoms): 196 to 252 s each on 16 vCPUs (AMD EPYC).", "r²SCAN optical spectrum in VASP, 4 runs (100 atoms): 545 to 1,186 s each on 16 vCPUs (AMD EPYC, Intel Xeon).", "r²SCAN response to a field in VASP, with no result, 2 runs: 92 to 8,057 s each on 16 vCPUs (Intel Xeon)."]}